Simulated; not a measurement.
{"formula": "Ag4GeTe4", "space_group": "Cmcm", "property": "electric field gradients and quadrupole couplings", "method": {"name": "r²SCAN+rVV10", "program": "dft", "known_error": "In our tests on 74 crystals, 83 quadrupole couplings of various elements lay typically 10% from the measured ones, and within 25% four times in five, though small ones can be far off."}, "notes": ["The gradients are for atoms at rest. Vzz is the tensor's principal value of largest size. A coupling is the size of eQVzz/h, for the isotope's tabulated quadrupole moment Q (Stone, IAEA, INDC(NDS)-0833, 2021). A site's number counts its element's sites in the structure's order.", "Spin–orbit coupling is left out, which can move the gradients at and beside Te. In our tests it moved some heavy elements' by next to nothing, and Bi's in Bi₂Se₃ by over half.", "The remaining notes are on the crystal's structure and ground state.", "r²SCAN+rVV10 puts Cu's and Ag's filled d levels too high, so such a compound's gap is typically 0.6 to 1.1 eV too narrow, and can close."], "values": {"sites": {"Ag1": {"Vzz_1e21_V_per_m2": 4.08, "asymmetry": 0.07}, "Ag2": {"Vzz_1e21_V_per_m2": 4.79, "asymmetry": 0.59}, "Ge": {"Vzz_1e21_V_per_m2": -0.86, "asymmetry": 0.34, "Vzz_axis": "along a", "isotope": "73Ge", "quadrupole_coupling_size_MHz": 4.09, "highest_NQR_line_MHz": 0.674}, "Te1": {"Vzz_1e21_V_per_m2": 48.6, "asymmetry": 0.24}, "Te2": {"Vzz_1e21_V_per_m2": 42.7, "asymmetry": 0.48}}}, "structure": {"cell": {"a": 11.576, "b": 9.596, "c": 9.161}, "sites": [["Ag", "8e", 0.1814, 0, 0], ["Ag", "8g", 0.1345, 0.199, 0.25], ["Ge", "4c", 0, 0.6367, 0.25], ["Te", "8f", 0, 0.1949, 0.5244], ["Te", "8g", 0.1888, 0.4859, 0.25]], "relaxed_in": "r²SCAN+rVV10", "starting_structure": "a calculated one from the Alexandria database"}, "ground_state": {"method": "r²SCAN+rVV10", "program": "dft", "energy_above_hull_meV_per_atom": 57, "magnetic_order": "none"}, "notes_on_the_results": {"notes": ["By Löwdin's projections, Ge's p orbital along the axis of Vzz holds 0.81 electrons, and the two across it 0.80 each on average. These counts move charge from anions to cations, so they compare only between sites with like neighbours, and to about 0.03 electron. In our tests an imbalance of under 0.2 electron followed the gradient poorly.", "At Ag1, Ag2, Te1 and Te2, a coarser mesh of k-points may change the gradient by up to a quarter, or by 0.04 × 10²¹ V/m² where it is small."]}, "run_times": {"this_property": ["r²SCAN+rVV10 single point with electric field gradients, 2 runs (18 atoms): 24 s (192 k-points) and 38 s (392 k-points) on 16 vCPUs (AMD EPYC).", "r²SCAN+rVV10 single point (18 atoms, 192 k-points): 29 s on 16 vCPUs (AMD EPYC).", "Together these used 24 vCPU-minutes."]}}